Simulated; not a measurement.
{"formula": "MnRhGe", "space_group": "P-62m", "property": "phonon spectrum", "method": {"name": "harmonic phonons by finite displacements in r²SCAN", "program": "Our DFT code for the forces and phonopy 4.13 for the interpolation, with our own scripts for the force constants and sums", "known_error": "In our tests of r²SCAN, 11 of 136 crystals with a measured structure had an imaginary mode, and in 7 crystals whose lowest mode was at 20i to 73i cm⁻¹, VASP's lay within 9 cm⁻¹ of it."}, "notes": ["The force constants are from frozen waves at 6 distinct wavevectors, on a superlattice that is at least 13 Å across. The softest waves were calculated again with more k-points.", "The electrons are smeared by 0.15 eV, which weakens any anomaly that comes from the Fermi surface.", "The zone's boundary is listed only where a wave doubles the cell.", "The k-points can move a metal's low modes far: in our tests a denser mesh raised one by half in one metal, and made a large imaginary one real in another.", "The dispersion's lines are in the reciprocal axes of the conventional cell, and run from Γ up to the wave that doubles the primitive cell. A point with * is interpolated, which is least sure for the lowest branches, and can make a real mode imaginary.", "A negative frequency is an imaginary one.", "The remaining notes are on the crystal's structure and ground state.", "r²SCAN can give a metal moments that are too large, or that the real one lacks, and can choose the wrong order.", "r²SCAN's large moments on Mn made several metals' volumes over 5% too large in our tests."], "caution": "Some of these results are doubtful; see the notes after them.", "values": {"has_imaginary_modes": true, "most_imaginary_frequency_cm-1": -29, "most_imaginary_at": "L", "highest_frequency_cm-1": 303, "optical_frequencies_at_gamma_cm-1": [74, 116, 116, 127, 131, 131, 143, 143, 146, 168, 168, 168, 168, 168, 173, 206, 220, 243, 243, 254, 254, 263, 263, 280], "frequencies_at_zone_boundary_cm-1": {"L": [-29, 21, 84, 102, 103, 105, 125, 131, 131, 139, 150, 153, 158, 164, 164, 180, 183, 185, 190, 192, 239, 242, 250, 253, 265, 268, 302], "A": [42, 42, 68, 88, 88, 129, 136, 136, 140, 140, 145, 150, 150, 151, 159, 179, 183, 183, 191, 211, 243, 243, 247, 247, 267, 267, 302], "M": [72, 76, 83, 85, 93, 106, 124, 128, 134, 137, 146, 149, 152, 169, 169, 170, 179, 185, 199, 206, 236, 237, 254, 255, 265, 271, 281]}, "dispersion_cm-1": {"(ζ, 0, 0)": {"ζ = 0": [0, 0, 0, 74, 116, 116, 127, 131, 131, 143, 143, 146, 168, 168, 168, 168, 168, 173, 206, 220, 243, 243, 254, 254, 263, 263, 280], "ζ = 1/4*": [43, 44, 78, 82, 106, 109, 117, 128, 130, 137, 146, 147, 157, 164, 169, 177, 177, 186, 203, 210, 239, 240, 252, 254, 265, 268, 280], "ζ = 1/2": [72, 76, 83, 85, 93, 106, 124, 128, 134, 137, 146, 149, 152, 169, 169, 170, 179, 185, 199, 206, 236, 237, 254, 255, 265, 271, 281]}, "(ζ, ζ, 0)": {"ζ = 0": [0, 0, 0, 74, 116, 116, 127, 131, 131, 143, 143, 146, 168, 168, 168, 168, 168, 173, 206, 220, 243, 243, 254, 254, 263, 263, 280], "ζ = 1/3*": [71, 77, 88, 88, 94, 94, 126, 126, 142, 142, 142, 154, 154, 167, 168, 179, 179, 184, 193, 193, 236, 236, 255, 263, 263, 268, 281], "ζ = 1/2": [72, 76, 83, 85, 93, 106, 124, 128, 134, 137, 146, 149, 152, 169, 169, 170, 179, 185, 199, 206, 236, 237, 254, 255, 265, 271, 281]}, "(0, 0, ζ)": {"ζ = 0": [0, 0, 0, 74, 116, 116, 127, 131, 131, 143, 143, 146, 168, 168, 168, 168, 168, 173, 206, 220, 243, 243, 254, 254, 263, 263, 280], "ζ = 1/4": [59, 59, 98, 98, 98, 100, 109, 128, 128, 141, 141, 159, 159, 161, 164, 178, 180, 180, 190, 220, 243, 243, 253, 253, 262, 262, 295], "ζ = 1/2": [42, 42, 68, 88, 88, 129, 136, 136, 140, 140, 145, 150, 150, 151, 159, 179, 183, 183, 191, 211, 243, 243, 247, 247, 267, 267, 302]}}, "density_of_states": {"bin_width_cm-1": 20, "percent_of_modes": [0, 1, 3, 4, 9, 8, 8, 14, 12, 12, 3, 5, 10, 8, 3, 1], "percent_imaginary": 0.4}, "mean_frequency_cm-1": null, "zero_point_energy_meV_per_atom": null, "vibrational_entropy_J_per_K_mol_atoms": null, "isochoric_heat_capacity_J_per_K_mol_atoms": null}, "structure": {"cell": {"a": 6.509, "c": 3.624}, "sites": [["Mn", "3f", 0.4081, 0, 0], ["Rh", "3g", 0.7433, 0, 0.5], ["Ge", "1a", 0, 0, 0], ["Ge", "2d", "1/3", "2/3", 0.5]], "relaxed_in": "r²SCAN", "starting_structure": "a calculated one from the Materials Project"}, "ground_state": {"method": "r²SCAN", "program": "our DFT code", "energy_above_hull_meV_per_atom": 0, "magnetic_order": "ferromagnetic"}, "notes_on_the_results": {"notes": ["There are imaginary modes at 1 of the 6 wavevectors that were calculated. The lowest calculated mode is 29i cm⁻¹ at L. It has 55% of its kinetic energy on Rh, 32% on Ge and 14% on Mn. Ge moves furthest. So in r²SCAN the crystal would distort at 0 K, but that functional can invent such a mode in a magnetic metal. In our test it gave a stable ferromagnet (hcp Co) a mode of about 250i cm⁻¹ in two codes, where PBEsol has a real one at 266 cm⁻¹.", "The sums over the modes don't count as values, since they need every mode to be real. With every imaginary mode, which is 0.4% of all, taken as a real one of the same size, the sums over the zone give a mean frequency of 168 cm⁻¹, a zero-point energy of 31.3 meV per atom, and at 298 K an entropy of 33.4 and a heat capacity of 23.4 J/(K·mol of atoms). The lowest gap in the spectrum runs from 220 to 236 cm⁻¹.", "The forces are those of its calculated ferromagnetic order at 0 K."]}, "run_times": {"this_property": ["Our DFT code, r²SCAN single point (9 atoms, 1,024 k-points, spin-polarised): 73 s on 4 vCPUs (AMD EPYC).", "Our DFT code, r²SCAN single point, 48 runs (spin-polarised): from 34 s (9 atoms, 2,880 k-points) to 14 min (36 atoms, 256 k-points) on 16 vCPUs, summing to 3.6 h.", "phonopy, phonon spectrum and thermal properties from given force constants (9 atoms): 1 s on 4 vCPUs (AMD EPYC).", "phonopy, phonon density of states from given force constants (9 atoms): 1 s on 4 vCPUs (AMD EPYC).", "phonopy, phonon dispersion from given force constants (9 atoms): 1 s on 4 vCPUs (AMD EPYC).", "Together these used 57 vCPU-hours."]}}